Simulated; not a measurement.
{"formula": "YMg3", "space_group": "Pm-3m", "property": "relaxed structure and formation energy", "method": {"name": "r²SCAN", "program": "dft", "known_error": "On alloys and other crystals with few anions or none in our tests, it missed measured formation enthalpies by 0.05 eV per atom and volumes by 1.5% on average. Its competing phases and elements may have used any of our builds. Put on one zero, their energies agreed within 0.13 meV per atom in nine of ten, but about one magnetic run in fifty ended in another state."}, "notes": ["A learned potential took the relaxation's first steps, and DFT finished it. No distortion of lower symmetry was looked for, except any that an order of spins or orbitals brings, so the crystal may be unstable against one.", "The hull is built from a list of measured and predicted phases of these elements, in the same method. Most of those were relaxed by a learned potential and then loosely by DFT, which in a few left the potential's cell as it was.", "In our tests the cohesive energies of 22 transition metals missed by 0.4 eV per atom on average, and a compound carries its elements' errors in proportion.", "The states at the Fermi level are averaged over about 0.1 eV.", "The formation energy is relative to hcp Y (ferromagnetic in r²SCAN, unlike the real metal; the moments lower that metal by about 40 meV per Y atom) and hcp Mg.", "The relaxed crystal is itself among the listed phases, one from the Materials Project."], "caution": "Some of these results are doubtful; see the notes after them.", "structure": {"cell": {"a": 4.666}, "sites": [["Y", "1a", 0, 0, 0], ["Mg", "3c", 0, 0.5, 0.5]], "relaxed_in": "r²SCAN", "before_relaxation": {"source": "a calculated one from the Alexandria database", "space_group": "Pm-3m", "cell": {"a": 4.667}, "sites": [["Y", "1a", 0, 0, 0], ["Mg", "3c", 0, 0.5, 0.5]]}}, "values": {"formation_energy_eV_per_atom": -0.071, "energy_above_hull_meV_per_atom": 27, "cohesive_energy_eV_per_atom": 2.38, "band_gap_eV": 0.0, "states_at_fermi_level_per_eV_per_atom": 0.94, "unenhanced_sommerfeld_coefficient_mJ_per_K2_per_mol_of_atoms": 2.21, "density_g_per_cm3": 2.65, "volume_Å3_per_atom": 25.39, "magnetic_order": "antiferromagnetic", "kind_of_order_is_decided_in_this_method": true, "net_moment_μB_per_formula_unit": 0.0, "dimensions_of_bonding": 3, "is_polar": false, "nearest_neighbours_Å": {"Y–Mg": 3.3}, "neighbours": {"Y": "12 Mg at 3.30 Å [cuboctahedron]", "Mg": "4 Y at 3.30 Å and 8 Mg at 3.30 Å [cuboctahedron]"}, "lowest_mixture_of_other_formulas": [{"formula": "Y2Mg7", "space_group": "Cmcm", "share_of_atoms": 0.75, "formation_energy_eV_per_atom": -0.092, "structure_is_by_analogy": true}, {"formula": "YMg2", "space_group": "P6_3/mmc", "share_of_atoms": 0.25, "formation_energy_eV_per_atom": -0.108, "structure_is_from": "the Materials Project"}], "energy_above_that_mixture_meV_per_atom": 25}, "notes_on_the_results": {"notes": ["The crystal lies 27 meV per atom above another structure of this formula, one from the Materials Project in space group Fm-3m. That structure has a formation energy of −0.097 eV per atom and 24.4 Å³ per atom, and is listed with 4 atoms in its primitive cell. On its own mesh of k-points, that structure's gap is zero in r²SCAN.", "Only some starts reach its moments, and DFT often gives such a metal moments that the real one lacks, so this one's may not be real."]}, "run_times": {"relaxation_and_ground_state": ["The learned potential PET-MAD, first guess at the structure, which DFT may not use (4 atoms): 12 s on 4 vCPUs (AMD EPYC).", "r²SCAN single point, 10 runs: from 4 s (4 atoms, 500 k-points, light settings) to 19 s (8 atoms, 250 k-points, spin-polarised, light settings) on 4 vCPUs, summing to 86 s.", "r²SCAN relaxation, 3 runs (4 atoms): from 7 s (500 k-points, 4 steps) to 10 s (500 k-points, 2 steps) on 4 vCPUs, summing to 27 s.", "r²SCAN single point with band energies (8 atoms, 10×10×10 k-mesh, bands at 45 k-points, spin-polarised): 11 s on 16 vCPUs (AMD EPYC).", "Together these used 11 vCPU-minutes."]}}